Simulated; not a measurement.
{"formula": "HfPtAu", "space_group": "P4/mmm", "property": "Mössbauer parameters", "of": {"nucleus": "197Au"}, "method": {"name": "r²SCAN", "program": "dft", "known_error": "Those of linear gold(I) were 11 to 38% too small, and those of square-planar gold(III) up to 1.9 mm/s off, most of all where the measured one is near zero."}, "notes": ["Spin–orbit coupling is left out, which can move the gradients at and beside Hf, Pt and Au. In our tests it moved some heavy elements' by next to nothing, and Bi's in Bi₂Se₃ by over half.", "The line was fitted to shifts from −1.47 to +2.45 mm/s, so one outside that range may be further off."], "structure": {"cell": {"a": 3.501, "c": 8.646}, "sites": [["Hf", "1a", 0, 0, 0], ["Hf", "1d", 0.5, 0.5, 0.5], ["Pt", "2g", 0, 0, 0.337], ["Au", "2h", 0.5, 0.5, 0.1647]], "relaxed_in": "r²SCAN", "starting_structure": "a calculated one from the Open Quantum Materials Database"}, "values": {"sites": {"Au": {"isomer_shift_mm_per_s": null, "quadrupole_splitting_mm_per_s": -1.24, "Vzz_1e21_V_per_m2": -11.7, "asymmetry": 0, "Vzz_axis": "along c (along its bonds to Au and Hf)"}}}, "ground_state": {"method": "r²SCAN", "program": "dft", "energy_above_hull_meV_per_atom": 44, "magnetic_order": "none"}, "notes_on_the_results": {"notes": ["The parameters are for atoms at rest. Velocities are for the γ ray of 77.3 keV. The splitting has the sign of eQVzz, for the ground level's tabulated quadrupole moment Q of +547 mb (Stone, IAEA, INDC(NDS)-0833, 2021).", "At Au the isomer shift comes out as +4.23 mm/s.", "By Löwdin's projections in the DFT code, Au's d orbitals hold 9.52 electrons, and dxy + dx²−y² − (dxz + dyz)/2 − dz² is +0.02, with z along the axis of Vzz. These counts move charge from anions to cations, so they compare only between sites with like neighbours, and to about 0.03 electron. A positive imbalance makes Vzz more positive, but uneven p orbitals, which aren't counted, often outweigh it.", "The isomer shift is against a source in Pt, from the density at the nucleus by a straight line that is fitted to the measured shifts of 12 sites. It misses those by nearly a fifth of their range, so the shift isn't given as a value.", "The remaining notes are on the crystal's structure and ground state.", "The crystal lies 44 meV per atom above another structure of this formula, one from OQMD in space group P4/nmm."]}, "run_times": {"this_property": ["r²SCAN single point with electric field gradients (6 atoms, 3,888 k-points): 2.6 min on 4 vCPUs (Intel Xeon).", "r²SCAN single point with electric field gradients on a coarser k-mesh as a check (6 atoms, 1,620 k-points): 66 s on 4 vCPUs (Intel Xeon).", "r²SCAN single point (6 atoms, 784 k-points): 34 s on 4 vCPUs (Intel Xeon).", "Together these used 17 vCPU-minutes."]}}